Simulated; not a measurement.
{"formula": "Li4CrVTe2O12", "space_group": "P1", "property": "refractive index and optical absorption", "method": {"name": "r²SCAN by independent particles, moved to HSE06's gap, without excitons, local fields, phonons or spin–orbit coupling", "program": "dft", "known_error": "We have no test on magnets, and in our tests on 54 other crystals with direct gaps over 1.2 eV, it missed the refractive index measured below the gap by 3% on average."}, "notes": ["Spin–orbit coupling, which is left out, may change the gap and this spectrum.", "HSE06 can hold up moments and open a false gap in a compound that is really a metal, as many with one d electron or a mixed valence are.", "The onsets share the error of HSE06's gap. In our tests on 44 magnetic insulators of 3d metals, HSE06 missed the measured gap, mostly an edge of absorption, by 0.7 eV on average, and was usually too wide.", "Coordinates of k are in the reciprocal axes of the conventional cell.", "The remaining notes are on the crystal's structure and ground state.", "r²SCAN can choose the wrong magnetic order, or give one to a crystal that really has none."], "caution": "Some of these results are doubtful; see the notes after them.", "values": {"refractive_index_at_long_wavelengths": 2.23, "electronic_permittivity": 4.97, "refractive_index_at_589_nm": 2.49, "refractive_index_at_589_nm_by_polarisation": {"at 21° from b": 2.4, "at 18° from a": 2.43, "at 28° from c": 2.64}, "birefringence_at_long_wavelengths": 0.081, "birefringence_at_589_nm": 0.236, "abbe_number": null, "onset_of_direct_absorption_at_1_per_μm_eV": 2.01, "onset_above_band_gap_eV": 0.18, "onset_of_direct_absorption_at_10_per_μm_eV": 2.34, "direct_absorption_at_589_nm_per_μm": 1.2, "efficiency_of_an_ideal_solar_cell_0.5_μm_thick_by_direct_absorption_percent": 18.1}, "structure": {"cell": {"a": 5.018, "b": 5.294, "c": 7.309, "alpha": 94.05, "beta": 89.99, "gamma": 90.25}, "sites": [["Li", "1a", 0, 0, 0], ["Li", "1a", 0.0001, 0.0195, 0.5087], ["Li", "1a", 0.495, 0.4962, 0.517], ["Li", "1a", 0.5004, 0.5158, 0.9882], ["Cr", "1a", 0.4999, 0.0832, 0.7136], ["V", "1a", 0.0008, 0.5662, 0.2258], ["Te", "1a", 0.0062, 0.5882, 0.7229], ["Te", "1a", 0.4954, 0.0721, 0.2123], ["O", "1a", 0.1276, 0.609, 0.9688], ["O", "1a", 0.1717, 0.9111, 0.2695], ["O", "1a", 0.1897, 0.2909, 0.6396], ["O", "1a", 0.3004, 0.7774, 0.6369], ["O", "1a", 0.3043, 0.4123, 0.2694], ["O", "1a", 0.3738, 0.1165, 0.9708], ["O", "1a", 0.6258, 0.1111, 0.4533], ["O", "1a", 0.6827, 0.417, 0.762], ["O", "1a", 0.6956, 0.7841, 0.1362], ["O", "1a", 0.8074, 0.2949, 0.1453], ["O", "1a", 0.8299, 0.9072, 0.7607], ["O", "1a", 0.8762, 0.5978, 0.4478]], "relaxed_in": "r²SCAN", "starting_structure": "a calculated one from the Alexandria database"}, "ground_state": {"method": "r²SCAN", "program": "dft", "energy_above_hull_meV_per_atom": 56, "magnetic_order": "ferromagnetic", "kind_of_order_is_decided_in_this_method": false}, "notes_on_the_results": {"notes": ["Every transition is moved up by 1.41 eV, which makes the least direct gap 1.89 eV, as in HSE06. The band gap in HSE06 is 1.83 eV, and without phonons nothing is absorbed between the two. The calculated cell is nearly 2 copies of a smaller one, whose bands it folds together, so the least direct gap here may be an indirect gap of that smaller cell.", "The transition across r²SCAN's least direct gap, at the zone-boundary point k = (0.5, −0.5, 0.5) in this cell's folded zone, is forbidden or nearly so: its Kane energy 2|p|²/m is under 0.01 eV. No transition at that point up to 3.0 eV higher has a mean Kane energy of 1 eV.", "Some polarisation reaches 1 per μm at 1.91 eV, and at 2.21 eV all of them do, a spread of 0.30 eV. The first polarisation lies at 21° from c and the last at 49° from a, 41° apart. In between, the strongest absorption falls back to 1.5 per μm, at 2.07 eV.", "Up to 9 eV, the mean ε₂, smoothed by 0.1 eV, has peaks of 2.3 at 2.4 eV, 5.4 at 4.3 eV and 4.6 at 6.9 eV.", "Light of 589 nm lies above the direct gap, so the index there is the real part of a complex one, which we haven't tested and which can change fast with the wavelength. The mean index doesn't rise from 656 nm to 486, where it is 2.43 and 2.25, so it has no Abbe number.", "Sunlight (AM1.5G) offers 19.0 mA/cm² above the band gap of 1.83 eV, of which a film 500 nm thick on a mirror, with no reflection at its front, absorbs 13.0 by direct transitions. With only the radiative loss of a perfect absorber with that gap, a film's efficiency would be 18.1%. That is as uncertain as the absorption near the edge.", "The shift exceeds the gap that it corrects, so the strength of the absorption near the edge is uncertain. Where that absorption is strong, the index is uncertain too, even at long wavelengths. In a magnet one shift for all transitions is crude, and those within an ion's own shell, which colour many such crystals, are missing. If p, d or f levels of Te form a band edge, spin–orbit coupling mixes them, which can brighten a weak or forbidden transition, though not one that parity forbids, and can shrink the spread between polarisations.", "The remaining notes are on the crystal's structure and ground state.", "The magnetic order is undecided, since the lowest states are too close to rank with confidence.", "Without a U, the gap in r²SCAN of a compound with moments on an open d shell can be several times too narrow."]}, "run_times": {"this_property": ["HSE06 single point (20 atoms, 32 k-points, spin-polarised): 61 s on 16 vCPUs (Intel Xeon).", "r²SCAN single point with independent-particle optics (20 atoms, 192 k-points, 132 bands, k·p interpolation between the k-points, spin-polarised): 87 s on 16 vCPUs (AMD EPYC).", "r²SCAN single point with independent-particle optics (20 atoms, 192 k-points, 1 k-point for the optics, 33 empty bands, spin-polarised): 88 s on 16 vCPUs (Intel Xeon).", "Together these used 63 vCPU-minutes."]}}